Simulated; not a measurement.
{"formula": "PrPm3Sm2N6", "space_group": "C2/m", "property": "electric field gradients and quadrupole couplings", "method": {"name": "r²SCAN", "program": "our DFT code", "known_error": "In our tests on 74 crystals, 83 quadrupole couplings of various elements lay typically 10% from the measured ones, and within 25% four times in five, though small ones can be far off."}, "notes": ["The gradients are for atoms at rest. Vzz is the tensor's principal value of largest size. A coupling is the size of eQVzz/h, for the isotope's tabulated quadrupole moment Q (Stone, IAEA, INDC(NDS)-0833, 2021). A site's number counts its element's sites in the structure's order.", "The remaining notes are on the crystal's structure and ground state.", "Pr, Pm and Sm are calculated as trivalent, with their 4f electrons held in the core, so those moments and levels are left out. Their PAW files are pslibrary's, regenerated with an added f projector that was set by agreement with VASP.", "Sm's empty 4f level may really lie below the conduction band, and narrow the gap."], "caution": "The crystal's structure or ground state is in some doubt; see the notes after the results.", "structure": {"cell": {"a": 6.253, "b": 10.831, "c": 6.252, "beta": 109.46}, "sites": [["Pr", "2a", 0, 0, 0], ["Pm", "2d", 0, 0.5, 0.5], ["Pm", "4h", 0, 0.1675, 0.5], ["Sm", "4g", 0, 0.3335, 0], ["N", "4i", 0.2549, 0, 0.7501], ["N", "8j", 0.2475, 0.331, 0.7497]], "relaxed_in": "r²SCAN", "starting_structure": "a calculated one from the Alexandria database"}, "values": {"sites": {"Pr": {"Vzz_1e21_V_per_m2": null}, "Pm1": {"Vzz_1e21_V_per_m2": null}, "Pm2": {"Vzz_1e21_V_per_m2": null}, "Sm": {"Vzz_1e21_V_per_m2": null}, "N1": {"Vzz_1e21_V_per_m2": -0.33, "asymmetry": 0.59, "Vzz_axis": "along its bonds to Pm and Pr", "isotope": "14N", "quadrupole_coupling_size_MHz": 0.165, "highest_NQR_line_MHz": 0.148}, "N2": {"Vzz_1e21_V_per_m2": -0.34, "asymmetry": 0.32, "Vzz_axis": "along its bonds to Pm and Pr", "isotope": "14N", "quadrupole_coupling_size_MHz": 0.17, "highest_NQR_line_MHz": 0.141}}}, "ground_state": {"method": "r²SCAN", "program": "our DFT code", "energy_above_hull_meV_per_atom": 5, "magnetic_order_without_4f_moments": "none"}, "notes_on_the_results": {"notes": ["In 10²¹ V/m², Vzz comes out as +1.05 (asymmetry 0.25) at Pr, −3.86 (asymmetry 0.58) at Pm1, +1.8 (asymmetry 0.61) at Pm2 and −0.59 (asymmetry 0.07) at Sm. That isn't given as a value, since the 4f electrons are frozen as a round shell, which leaves out their own gradient.", "By Löwdin's projections, N1's p orbital along the axis of Vzz holds 1.41 electrons, and the two across it 1.40 each on average; N2's p orbital along the axis of Vzz holds 1.41 electrons, and the two across it 1.40 each on average. These counts move charge from anions to cations, so they compare only between sites with like neighbours, and to about 0.03 electron. In our tests an imbalance of under 0.2 electron followed the gradient poorly.", "Any hyperfine field from the 4f moments of Pr, Pm and Sm is left out.", "The remaining notes are on the crystal's structure and ground state.", "In r²SCAN, a gap as narrow as this crystal's is often half the real one, or less."]}, "run_times": {"this_property": ["Our DFT code, r²SCAN single point with electric field gradients (12 atoms, 192 k-points): 23 s on 4 vCPUs (AMD EPYC).", "Our DFT code, r²SCAN single point (12 atoms, 192 k-points): 36 s on 4 vCPUs (AMD EPYC).", "Together these used 3.9 vCPU-minutes."]}}